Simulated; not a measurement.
{"formula": "Cs2KMnF6", "space_group": "I4/mmm", "property": "refractive index and optical absorption", "method": {"name": "r²SCAN+U by independent particles, moved to HSE06's gap, without excitons, local fields, phonons or spin–orbit coupling", "program": "dft", "known_error": "We have no test on magnets, and in our tests on 54 other crystals with direct gaps over 1.2 eV, it missed the refractive index measured below the gap by 3% on average."}, "notes": ["The onsets share the error of HSE06's gap. In our tests on 44 magnetic insulators of 3d metals, HSE06 missed the measured gap, mostly an edge of absorption, by 0.7 eV on average, and was usually too wide.", "Coordinates of k are in the reciprocal axes of the conventional cell.", "The remaining notes are on the crystal's structure and ground state.", "In our tests on five chlorides and bromides, the gap in r²SCAN with a U was up to 1.5 eV too narrow. We have tested no fluoride, whose gap may be several eV too narrow.", "r²SCAN+U can choose the wrong magnetic order, or give one to a crystal that really has none."], "caution": "Some of these results are doubtful; see the notes after them.", "structure": {"cell": {"a": 6.293, "c": 9.332}, "sites": [["Cs", "4d", 0, 0.5, 0.25], ["K", "2a", 0, 0, 0], ["Mn", "2b", 0, 0, 0.5], ["F", "4e", 0, 0, 0.2743], ["F", "8h", 0.2893, 0.2893, 0]], "relaxed_in": "r²SCAN+U (U = 1.7 eV on Mn)", "starting_structure": "a calculated one from the Materials Project"}, "values": {"refractive_index_at_long_wavelengths": 1.51, "electronic_permittivity": 2.28, "refractive_index_at_589_nm": 1.52, "refractive_index_at_589_nm_by_polarisation": {"across c": 1.54, "along c": 1.49}, "birefringence_at_long_wavelengths": 0.042, "birefringence_at_589_nm": 0.045, "abbe_number": 71, "onset_of_direct_absorption_at_1_per_μm_eV": 5.97, "onset_above_band_gap_eV": 2.39, "onset_of_direct_absorption_at_10_per_μm_eV": 6.96, "direct_absorption_at_589_nm_per_μm": 0, "efficiency_of_an_ideal_solar_cell_0.5_μm_thick_by_direct_absorption_percent": 0.3}, "ground_state": {"method": "r²SCAN+U", "program": "dft", "energy_above_hull_meV_per_atom": 0, "magnetic_order": "ferromagnetic", "kind_of_order_is_decided_in_this_method": false}, "notes_on_the_results": {"notes": ["Every transition is moved up by 1.84 eV, which makes the least direct gap 3.60 eV, as in HSE06. The band gap in HSE06 is 3.58 eV, and without phonons nothing is absorbed between the two.", "The transition across r²SCAN+U's least direct gap, at the zone-boundary point k = (0.5, 0.5, 0.5), is forbidden or nearly so: its Kane energy 2|p|²/m is under 0.01 eV. No transition at that point up to 3.0 eV higher has a mean Kane energy of 1 eV.", "Direct absorption that is under 1 per μm, but can still matter in a thick piece, begins at the least direct gap of 3.60 eV.", "Some polarisation reaches 1 per μm at 5.95 eV, but from 7.23 to 7.70 eV none does, and only at 8.05 eV do they all. By axis, it is first reached at 5.95 eV across c and 8.05 eV along c. In between, the strongest absorption falls back to 0.00 per μm, at 7.30 eV.", "Up to 11 eV, the mean ε₂, smoothed, has peaks of 0.71 at 7.0 eV, 2.3 at 8.1 eV, 1.2 at 9.5 eV and 1.7 at 10.8 eV.", "The shift exceeds the gap that it corrects, so the strength of the absorption near the edge is uncertain. Where that absorption is strong, the index is uncertain too, even at long wavelengths. In a magnet one shift for all transitions is crude, and those within an ion's own shell, which colour many such crystals, are missing.", "A weaker band lies below the main absorption, and the onset at 1 per μm may be either's.", "The remaining notes are on the crystal's structure and ground state.", "The magnetic order is undecided, since the lowest states are too close to rank with confidence."]}, "run_times": {"this_property": ["HSE06 single point with band energies (10 atoms, 75 k-points, bands at 5 k-points, spin-polarised): 34 s on 16 vCPUs (AMD EPYC).", "r²SCAN+U single point with independent-particle optics, 2 runs (10 atoms, 6×6×6 k-mesh, spin-polarised): 30 s (1 k-point for the optics, 22 empty bands) and 6.0 min (42 empty bands) on 4 vCPUs (AMD EPYC).", "Together these used 35 vCPU-minutes."]}}